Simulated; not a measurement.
{"formula": "SrHfO3", "space_group": "Pnma", "property": "point defect", "of": {"defect": "Sr on Hf's site"}, "method": {"name": "r²SCAN supercell at one k-point, searched from several starting structures in PBEsol, corrected for its size, and set against HSE06's band edges", "program": "VASP 6.6.1, with our DFT code for the band edges and the permittivity, and pydefect 0.10.1 for the correction", "known_error": "This sort of defect wasn't checked systematically, but donors' levels deeper than 0.1 eV were 0.4 eV from measured ones on average, and anion vacancies' 0.6 eV; formation energies were 0.5 eV off for Schottky and Frenkel pairs, nearly all in halides, and a like calculation of neutral oxygen vacancies was 0.8 eV off."}, "notes": ["Charges from +4 to −2 were calculated, in a supercell of 80 atoms whose images lie 11.5 Å apart. There, at one mean-value k-point, away from Γ, VASP relaxed 59 defect structures with PBEsol, and then, with r²SCAN, the best at each charge that the defect held. A relaxation stops, often at its first step in the second functional, once it is predicted to gain under 4 meV more in the first or 8 meV in the second, and that gain is counted. One that runs out of steps may have up to 50 meV left. The size correction (after Kumagai and Oba) uses a static permittivity of 27 to 31 by axis.", "The band edges are HSE06's, by our DFT code, 5.9 eV apart. Aligned by the mean electrostatic potential, HSE06's valence-band top lies 0.72 eV below r²SCAN's, and its conduction-band bottom 0.36 eV above r²SCAN's, whose gap is 4.77 eV with the supercell's settings. These values leave out spin–orbit coupling, which narrows the ground state's gap by 0.11 eV. Unless it is said below, a deep level stays put while those edges move, so its depth changes by that edge's shift.", "This Sr has no valence electron left to give once the defect's charge is −2, so at 0 the further holes are on the host's atoms. Only the nearest neighbours are listed, so longer bonds may be left out.", "The remaining notes are on the crystal's structure and ground state.", "The gap in r²SCAN is typically 20 to 30% too narrow, by our tests.", "With spin–orbit coupling a gap in r²SCAN is usually too narrow, so it needn't be nearer the real one than the gap without."], "caution": "Some of these results are doubtful; see the notes after them.", "values": {"stable_charges": null, "transition_levels": null}, "structure": {"cell": {"a": 5.798, "b": 8.164, "c": 5.768}, "sites": [["Sr", "4c", 0.0264, 0.25, 0.4943], ["Hf", "4a", 0, 0, 0], ["O", "4c", 0.4849, 0.25, 0.5694], ["O", "8d", 0.2176, 0.5365, 0.7175]], "relaxed_in": "r²SCAN", "starting_structure": "a calculated one from the Materials Project"}, "ground_state": {"method": "r²SCAN", "program": "our DFT code", "energy_above_hull_meV_per_atom": 0, "magnetic_order": "none"}, "notes_on_the_results": {"notes": ["The defect's levels aren't settled, since at a charge of +2 and 0 a run didn't finish or didn't settle.", "The study goes on without counting those runs of the defect, so none of the numbers below is settled. As the Fermi level rises through the gap, the defect's charge goes from 0 to −1, then −2. (0/−1) isn't settled: it comes out 0.31 eV above the valence-band top and 5.55 eV below the conduction-band bottom, but would move towards the trapped hole's level by as much as that one is too deep. The crossing (0/−2) doesn't depend on that, and lies 0.85 eV above the valence-band top. (−1/−2) lies 1.39 eV above the valence-band top and 4.47 eV below the conduction-band bottom: its hole traps itself on a pair of O that were 2.78 Å apart. That comes from the closed shell's own orbital, counted from the band edge, which avoids the self-interaction that spreads such a carrier. This level moves with that edge, so HSE06's shift is no part of its depth.", "At a charge of −2, it has 6 O at 2.33 Å, where Hf had 6 O at 2.08 Å. At a charge of 0, it has 6 O at 2.26 to 2.35 Å, where Hf had 6 O at 2.08 Å, and one O atom has moved 1.3 Å off its site, and two O have formed a bond of 1.51 Å. At a charge of −1 the defect has the trapped hole. It is shared by two O, which close from 2.78 to 2.36 Å and hold 52% and 33% of its orbital.", "Formation energy, not settled: 1.00 eV with the Fermi level in mid-gap (5.15 eV at the valence-band top and −4.86 eV at the conduction-band bottom), under the conditions of growth that favour the defect most, with chemical potentials, counted from the elements at 0 K, of −4.85 eV for Sr and −10.11 eV for Hf, in equilibrium with O₂ gas at 1000 K and 1 bar and solid SrO from the Materials Project. Under the conditions that favour it least, it costs 6.38 eV more. Where the energy is below zero, the defect would form until it had moved the Fermi level.", "At a charge of −1 the defect can capture an electron from the conduction-band bottom, which frees 4.47 eV. Its luminescence isn't settled, since its levels aren't, so these numbers are only for information. The atoms then move, by 3.7 amu^½ Å in mass-weighted distance, and give 1.38 eV to phonons, so the emission peaks at 3.09 eV. Of that relaxation, 0.34 eV is the correction for the cell's size, mostly for the ions' polarisation beyond it. The motion and its forces are only those within the cell. By the forces that set off that motion, the phonons' mean energy is 52 meV, and so the Huang–Rhys factor is 26. That makes the band 0.63 eV wide at half its height in the cold, and 0.72 eV at 300 K. The two states' parabolas cross 1.7 eV up, which is the classical barrier to capture without light. Any error in HSE06's gap passes into these energies.", "At a charge of +2 and 0 at least one starting structure didn't settle, or rearranged the whole cell, and is left out. At a charge of +1, r²SCAN's own state would be stable. It is left out, since this method can't put a further hole's energy on the same footing as the trapped first one's, so the defect may well turn positive.", "These further numbers aren't settled. A state at a charge of +3 isn't counted, since this method can't put a further, loosely held hole on the same footing as the trapped first one. If it is counted, then by r²SCAN's own states, at +4, +3, +2, +1, 0, −1 and −2, without the trapped one, (+3/−2) lies 1.00 eV above the valence-band top."]}, "run_times": {"this_property": ["Our DFT code, r²SCAN single point (20 atoms, 36 k-points): 7 s on 4 vCPUs (AMD EPYC 9R45).", "Our DFT code, HSE06 single point with band energies (20 atoms, 24 k-points, bands at 5 k-points): 2.0 min on 16 vCPUs (AMD EPYC).", "Our DFT code, r²SCAN single point with band energies (20 atoms, 64 k-points, bands at 4 k-points): 17 s on 4 vCPUs (AMD EPYC).", "Our DFT code, r²SCAN DFPT Γ-point phonons, permittivity and Born charges with their ground state (20 atoms, 36 k-points, further k-points of its own for the field's response): 66 s on 16 vCPUs (AMD EPYC).", "pydefect, finite-size charge corrections, 51 runs: 1 to 3 s each on 4 vCPUs, summing to 2.0 min.", "Its runs, timed or not, include those on the perfect crystal, and any on an element, but not those behind its hull of competing phases."]}}